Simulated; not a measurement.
{"formula": "ZnMn2GeO6", "space_group": "R3", "property": "magnetic ground state among collinear orders", "method": {"name": "r²SCAN+U (U = 1.7 eV on Mn)", "program": "dft", "known_error": "On oxides and halides with a U in our tests, it told rightly whether a magnet has a net moment or is an antiferromagnet in 158 of 184, missed measured ordered moments by 0.3 μB on average, and gave an order to 10 of 11 that really have none. Its competing phases and elements may have used any of our builds. Put on one zero, their energies agreed within 0.13 meV per atom in nine of ten, but about one magnetic run in fifty ended in another state."}, "notes": ["The moments are spins alone, and a site's is that within a sphere whose radius is about 0.4 of its atom's shortest bond.", "A label such as Mn1 counts that element's sites, in the structure's order.", "In our tests on oxides, the gap in r²SCAN with a U missed measured ones by 0.5 eV on average, and was about as often too wide as too narrow."], "caution": "Some of these results are doubtful; see the notes after them.", "structure": {"cell": {"a": 5.006, "c": 14.034}, "sites": [["Zn", "3a", 0, 0, 0], ["Mn", "3a", 0, 0, 0.2114], ["Mn", "3a", 0, 0, 0.7312], ["Ge", "3a", 0, 0, 0.5273], ["O", "9b", 0.0116, 0.3789, 0.7954], ["O", "9b", 0.043, 0.6917, 0.2806]], "relaxed_in": "r²SCAN+U (U = 1.7 eV on Mn)", "starting_structure": "a calculated one from the Alexandria database"}, "values": {"magnetic_order": "ferromagnetic", "kind_of_order_is_decided_in_this_method": true, "net_moment_μB_per_formula_unit": 8.0, "magnetisation_T": 0.92, "site_moments_μB": {"Mn1": 2.86, "Mn2": 4.09}, "list_of_orders": [{"order": "parallel spins", "energy_meV_per_magnetic_atom": 0}, {"order": "spins opposed in all of the Mn1–Mn2 pairs at 3.55 Å and none at 3.90 Å", "energy_meV_per_magnetic_atom": 3.8}, {"order": "spins opposed in 2/3 of the Mn1–Mn2 pairs at 3.55 Å and 1/3 at 3.90 Å", "energy_meV_per_magnetic_atom": 11.4}, {"order": "spins opposed in 1/3 of the Mn1–Mn2 pairs at 3.55 Å and 1/3 at 3.90 Å", "energy_meV_per_magnetic_atom": 15.4}]}, "ground_state": {"method": "r²SCAN+U", "program": "dft", "energy_above_hull_meV_per_atom": 43}, "notes_on_the_results": {"notes": ["By their coarse meshes of k-points, the list's energies can be several meV off.", "This is the lowest state found from eight collinear starts. The list's distances and energies, per Mn, are from rougher runs with fewer k-points, on the structure relaxed from parallel spins. With the two compared states relaxed and with the full k-points, the best other state lies 0.6 meV per Mn higher. The best other state turns over less often than the simplest orders do, as with two layers up and two down, or unevenly, as with one spin in four. Against parallel spins, the lowest of the simplest lies at +14.7 meV per Mn with the full k-points. The gap depends on the magnetic order: on the k-points of the final runs in r²SCAN+U, an order with opposed spins at +0.6 meV per Mn has a gap about 0.4 eV wider than the given order's. The list leaves out further states, from +24 up."]}}